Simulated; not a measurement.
{"formula": "Na2Mn2OSe2", "space_group": "I4/mmm", "property": "effective masses", "method": {"name": "r²SCAN without spin–orbit coupling or phonons, as the bare bands' conductivity masses, averaged over each edge's carriers at 300 K", "program": "The DFT code and BoltzTraP2 26.3.1", "known_error": "We have no test on magnets, whose masses depend strongly on the functional."}, "notes": ["A carrier's mass is the harmonic mean over directions.", "The distance to the next band is the least at one k-point, among the states within 0.1 eV of the edge.", "The moments are held in their order, which a real crystal may have lost at 300 K. Another order, even of nearly the same energy, can halve or double a heavy mass.", "Coordinates of k are in the reciprocal axes of the conventional cell.", "The remaining notes are on the crystal's structure and ground state.", "r²SCAN can choose the wrong magnetic order, or give one to a crystal that really has none."], "caution": "The crystal's structure or ground state is in some doubt; see the notes after the results.", "values": {"electron_mass_mₑ": 1.3, "electron_masses_by_direction_mₑ": {"in the ab plane": 0.92, "along c": 4.6}, "electron_density_of_states_mass_mₑ": 2.1, "effective_density_of_conduction_states_at_300_K_per_cm3": 7.4e+19, "conduction_bottom_at": "Γ", "distance_to_the_next_conduction_band_of_its_spin_eV": 0.28, "hole_mass_mₑ": 1.1, "hole_masses_by_direction_mₑ": {"in the ab plane": 0.72, "along c": 43}, "hole_density_of_states_mass_mₑ": 4.1, "effective_density_of_valence_states_at_300_K_per_cm3": 2.1e+20, "valence_top_at": "near k = (0.49, 0.21, 0)", "distance_to_the_next_valence_band_of_its_spin_eV": 0.83}, "structure": {"cell": {"a": 4.169, "c": 14.813}, "sites": [["Na", "4e", 0, 0, 0.1718], ["Mn", "4c", 0, 0.5, 0], ["O", "2a", 0, 0, 0], ["Se", "4e", 0, 0, 0.3723]], "relaxed_in": "r²SCAN", "starting_structure": "a calculated one from the Alexandria database"}, "ground_state": {"method": "r²SCAN", "program": "dft", "energy_above_hull_meV_per_atom": 9, "magnetic_order": "antiferromagnetic"}, "notes_on_the_results": {"notes": ["The valence band comes within 0.02 eV of its top at a point near k = (0.49, 0.21, 0.25) too.", "The remaining notes are on the crystal's structure and ground state.", "Without a U, the gap in r²SCAN of a compound with moments on an open d shell can be several times too narrow."]}, "run_times": {"this_property": ["r²SCAN single point with band energies, 6 runs (7 atoms, 400 k-points, spin-polarised): from 11 s (bands at 79 k-points) to 21 s (bands at 291 k-points) on 16 vCPUs, summing to 84 s.", "r²SCAN single point with band energies (7 atoms, 400 k-points, bands at 1 k-point, spin-polarised): 23 s on 4 vCPUs (Intel Xeon).", "BoltzTraP2, band interpolation and Boltzmann transport (7 atoms, 8 bands, 671 irreducible k-points): 50 s on 4 vCPUs (AMD EPYC).", "Together these used 27 vCPU-minutes."]}}